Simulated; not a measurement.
{"formula": "Ca2Pd2Au", "space_group": "C2/c", "property": "plasma frequency and Fermi velocity", "method": {"name": "r²SCAN", "program": "The DFT code and BoltzTraP2 26.3.1", "known_error": "In our tests on 28 metals, its plasma frequencies missed the measured ones by 13% in the median and were mostly too high, most of all in the magnets Fe and FeSn, at 1.7 and 2.6 times the measured."}, "notes": ["BoltzTraP2 interpolated the bands from 746 irreducible k-points. The sums over the Fermi surface are at 300 K, without spin–orbit coupling. The plasma frequency is Drude's, unscreened. All electrons are taken to have one mean free path λ, which isn't calculated. Correlations that make electrons heavier are left out."], "structure": {"cell": {"a": 9.747, "b": 5.578, "c": 8.154, "beta": 106.29}, "sites": [["Ca", "8f", 0.151, 0.143, 0.1507], ["Pd", "8f", 0.1303, 0.3694, 0.4978], ["Au", "4e", 0, 0.6976, 0.25]], "relaxed_in": "r²SCAN", "starting_structure": "a calculated one from the Alexandria database"}, "values": {"plasma_frequency_eV": 3.83, "rms_fermi_velocity_1e5_m_per_s": 6.74, "resistivity_times_mean_free_path_1e-16_ohm_m2": 23.1, "lowest_plasma_frequency_eV": 3.61, "highest_plasma_frequency_eV": 4.07, "resistivity_times_mean_free_path_along_best_axis_1e-16_ohm_m2": 20.6, "resistivity_times_mean_free_path_along_worst_axis_1e-16_ohm_m2": 26.8}, "ground_state": {"method": "r²SCAN", "program": "dft", "energy_above_hull_meV_per_atom": 12, "magnetic_order": "none"}, "notes_on_the_results": {"notes": ["The plasma frequency is 4.07 eV at 12° from [10−1], 3.80 along b and 3.61 at 21° from the normal to the ab plane, with a root mean square of 3.83. On their own k-mesh, these sums have 0.26 states per eV and atom at the Fermi level.", "The resistivity times λ is 20.6 × 10⁻¹⁶ Ω m² at 5° from [10−1], 22.7 along b and 26.8 at 16° from [101], with a harmonic mean of 23.1."]}, "run_times": {"this_property": ["r²SCAN single point with band energies, 5 runs (10 atoms, 240 k-points): from 16 s (bands at 115 k-points) to 31 s (bands at 320 k-points) on 16 vCPUs (AMD EPYC), summing to 1.8 min.", "BoltzTraP2, band interpolation and Boltzmann transport, 3 runs (10 atoms, 4 bands): from 5 s (115 irreducible k-points) to 6 s (746 irreducible k-points) on 4 vCPUs (Intel Xeon), summing to 16 s.", "Together these used 30 vCPU-minutes."]}}